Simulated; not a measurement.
{"formula": "LaSc5Zn4", "space_group": "P4/mmm", "property": "magnetic ground state among collinear orders", "method": {"name": "r²SCAN", "program": "dft", "known_error": "On metals with no moment on V to Ni or in an f shell in our tests, it told rightly whether a magnet has a net moment or is an antiferromagnet in 4 of 7, gave moments to 7 of 18 that have no magnetic order, and made weak magnets' moments several times too large. Its competing phases and elements may have used any of our builds. Put on one zero, their energies agreed within 0.13 meV per atom in nine of ten, but about one magnetic run in fifty ended in another state."}, "values": {"magnetic_order": "none", "kind_of_order_is_decided_in_this_method": true, "net_moment_μB_per_formula_unit": 0.0}, "structure": {"cell": {"a": 3.35, "c": 18.63}, "sites": [["La", "1a", 0, 0, 0], ["Sc", "1d", 0.5, 0.5, 0.5], ["Sc", "2h", 0.5, 0.5, 0.1457], ["Sc", "2h", 0.5, 0.5, 0.3223], ["Zn", "2g", 0, 0, 0.2327], ["Zn", "2g", 0, 0, 0.4105]], "relaxed_in": "r²SCAN", "starting_structure": "a calculated one from the Alexandria database"}, "ground_state": {"method": "r²SCAN", "program": "dft", "energy_above_hull_meV_per_atom": 32}, "notes_on_the_results": {"notes": ["No lower state came from starting with parallel or opposed spins."]}}